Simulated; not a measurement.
{"formula": "TiFeCoAl", "space_group": "F-43m", "property": "spin–orbit splittings at the band edges", "method": {"name": "r²SCAN with spin–orbit coupling", "program": "dft", "known_error": "In our tests on 11 semiconductors with no atom heavier than tellurium, r²SCAN's split-off energies were typically 5% under the measured ones (in Carrier and Wei, arXiv:cond-mat/0403409), while its gaps are usually too narrow, and its spin splittings have had only one test against measurement (Sakano et al., arXiv:1205.3005)."}, "notes": ["The bands, and so the gap, were made self-consistent with spin–orbit coupling, with no atom moved.", "Coordinates of k are in the reciprocal axes of the conventional cell.", "The remaining notes are on the crystal's structure and ground state.", "In an intermetallic compound, boride, carbide or silicide of a transition metal, the gap in r²SCAN can be too wide as well as too narrow."], "values": {"r²SCAN_gap_without_the_coupling_eV": 0.43, "r²SCAN_gap_with_the_coupling_eV": 0.42, "valence_top_at": "Γ", "conduction_bottom_at": "near k = (0.33, 0, 0)", "valence_split_off_energy_eV": 0.015, "valence_spin_splitting_meV": 0, "valence_spin_splitting_coefficient_α_eV_Å": "under 0.05", "conduction_spin_splitting_meV": 0}, "structure": {"cell": {"a": 5.761}, "sites": [["Ti", "4a", 0, 0, 0], ["Fe", "4c", 0.25, 0.25, 0.25], ["Co", "4d", 0.75, 0.75, 0.75], ["Al", "4b", 0.5, 0.5, 0.5]], "relaxed_in": "r²SCAN", "starting_structure": "a calculated one from the Materials Project"}, "ground_state": {"method": "r²SCAN", "program": "dft", "energy_above_hull_meV_per_atom": 0, "magnetic_order": "none"}, "notes_on_the_results": {"notes": ["Without the coupling, the valence edge at Γ is a threefold level. With it, the edge there is twofold, counting spins, and a fourfold level lies 15 meV lower, which is the split-off energy. The coupling has the reverse of its sign in p orbitals, so papers often give this energy a minus sign.", "Without the coupling, the conduction edge isn't a threefold level that lies clear of the other bands, so it gets no split-off energy.", "Spins at the valence edge: the band's two branches lie within 1 meV of each other. Near Γ they have no splitting that is linear in k, or one with a coefficient under 0.05 eV Å.", "Spins at the conduction edge: the band's two branches lie within 1 meV of each other. The edge is a valley away from the k-points at which time reversal makes them meet, so it has no linear coefficient."]}, "run_times": {"this_property": ["r²SCAN+SOC single point with band energies (4 atoms, 7×7×7 k-mesh, with a search for the band edges over many further k-points): 10 s on 4 vCPUs (AMD EPYC)."]}}